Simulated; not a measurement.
{"material": "amorphous Zn₀.₇Sc₀.₃O₁.₁₅ on 4H-SiC", "family": "amorphous insulators on GaN and silicon carbide", "design": {"channel": "4H-SiC", "host": "Zn", "guest": "Sc", "share": 0.3, "nitrogen": 0}, "what": "one cell of amorphous Zn₀.₇Sc₀.₃O₁.₁₅", "formula": "Sc18Zn42O69", "method": "Quenched from the melt with the learned potential PET-MAD, which also gave the vibrations, and relaxed with its cell in r²SCAN (our DFT code). The gap with vibrations is from one snapshot, so its difference from the gap at rest is noisy. A gap is at Γ. It passes over one filled level for every 20 anions, and up to as many empty ones that are spread over fewer than ten atoms. The optical permittivity is from r²SCAN in VASP.", "check_against_measurements": {"summary": "Barriers for holes were compared with 18 photoemission values from three groups, mostly of simple oxides on GaN. A change of insulator within one group's values was 0.63 eV off, against 1.03 eV for predicting no change, but among the metal oxides alone it was hardly better than predicting no change. Barriers for electrons failed the same check (1.6 eV off, no better than no change), and oxynitrides, the interface's own dipole and the other properties are unchecked.", "properties": {"barrier for holes": {"bar": "missed, with an error in a change of 0.63 eV, where 0.5 was allowed and predicting no change gives 1.03", "least_change_taken_as_resolved": "0.65 eV"}}, "failed": {"barrier for electrons": "an error in a change of 1.63 eV, against a bar of 0.50 and 1.60 for predicting no change"}}, "known_limit": "Against 12 measured cases on GaN and SiC, ten of this method's conduction edges were within about 0.8 eV, as often high as low. MgO's was about 3 eV too low, and that of an oxide of Al and Ti 1.5 eV too high. So a change in the barrier for electrons between insulators was no better than predicting none.", "caveats": ["By our own rule, a cell is partly crystallised if its cations' strongest Bragg peak is over half a perfect crystal's. Glassy ones have 0.15 to 0.4 of it, and some lie between.", "The hybrid's gaps of these glasses can miss those of real films by about 2 eV either way. Silica's is 9.9 eV against a measured 8.9 (Afanas'ev and Stesmans, 2000), and MgO's barriers on GaN are 2.3 eV for holes and 0.1 for electrons, against a measured 1.2 and 2.8 (Supardan and colleagues, 2019)."], "quench_ps": 14.4, "partly_crystallised": false, "density_g_cm3": 4.744, "optical_permittivity_zz": 4.019, "gap_ev": {"r2scan": 2.322, "hse06": 3.495, "dielectric_dependent_pbe0": 4.214, "dielectric_dependent_pbe0_with_vibrations": 4.036}, "cations": {"Sc": {"anions_around": 5.667, "median_bond_angstrom": 2.108}, "Zn": {"anions_around": 4.0, "median_bond_angstrom": 1.978}}, "largest_force_left_ev_angstrom": 0.045, "structure_from_learned_potential": {"lattice_angstrom": [[11.785, 0.0, 0.0], [0.0, 11.785, 0.0], [0.0, 0.0, 11.785]], "sites_fractional": [["Zn", 0.7634, 0.8102, 0.3377], ["Zn", 0.2376, 0.795, 0.2856], ["Zn", 0.0141, 0.9339, 0.382], ["O", 0.6705, 0.76, 0.4698], ["O", 0.6503, 0.5436, 0.6265], ["Zn", 0.7551, 0.8426, 0.0852], ["Sc", 0.9916, 0.8066, 0.0856], ["O", 0.7193, 0.4787, 0.4095], ["Zn", 0.6337, 0.433, 0.8316], ["Zn", 0.5773, 0.0058, 0.9916], ["O", 0.9145, 0.6108, 0.5645], ["Zn", 0.8203, 0.3053, 0.2127], ["O", 0.7794, 0.2389, 0.8834], ["O", 0.4403, 0.6159, 0.0669], ["Zn", 0.0795, 0.774, 0.7769], ["O", 0.8063, 0.7337, 0.7657], ["Sc", 0.3822, 0.5892, 0.8959], ["O", 0.8395, 0.1634, 0.1288], ["O", 0.083, 0.0831, 0.739], ["O", 0.6341, 0.5565, 0.1951], ["O", 0.9806, 0.4746, 0.9615], ["O", 0.8584, 0.7035, 0.0307], ["Zn", 0.585, 0.649, 0.7365], ["Sc", 0.3648, 0.0048, 0.4372], ["Zn", 0.1521, 0.1295, 0.4867], ["O", 0.1816, 0.3076, 0.9136], ["O", 0.8786, 0.7254, 0.2522], ["Zn", 0.6044, 0.2045, 0.8522], ["O", 0.8387, 0.3566, 0.5845], ["Zn", 0.8141, 0.5271, 0.6584], ["O", 0.235, 0.8273, 0.7302], ["O", 0.5667, 0.8206, 0.7161], ["Zn", 0.9996, 0.3761, 0.6305], ["O", 0.0383, 0.6246, 0.8106], ["O", 0.5637, 0.5744, 0.8858], ["O", 0.3058, 0.6395, 0.2738], ["Zn", 0.3393, 0.2937, 0.849], ["O", 0.2213, 0.5697, 0.9793], ["O", 0.2556, 0.0293, 0.881], ["O", 0.8352, 0.1291, 0.6169], ["O", 0.3895, 0.8502, 0.5229], ["O", 0.7918, 0.4914, 0.818], ["Sc", 0.3209, 0.5339, 0.4236], ["Zn", 0.7706, 0.9965, 0.4991], ["O", 0.416, 0.6396, 0.7239], ["O", 0.6944, 0.9129, 0.2276], ["Zn", 0.8119, 0.2471, 0.7212], ["Zn", 0.3518, 0.0871, 0.999], ["Zn", 0.0742, 0.5821, 0.5531], ["Zn", 0.2329, 0.6172, 0.1266], ["Sc", 0.2147, 0.8227, 0.5611], ["Sc", 0.5106, 0.957, 0.2242], ["Zn", 0.0587, 0.9987, 0.8919], ["O", 0.3738, 0.7679, 0.9089], ["O", 0.3328, 0.9298, 0.2851], ["Zn", 0.6095, 0.1766, 0.3856], ["O", 0.0981, 0.3336, 0.1794], ["Zn", 0.6292, 0.6042, 0.4724], ["O", 0.0021, 0.0659, 0.4833], ["O", 0.1155, 0.7284, 0.1774], ["Sc", 0.8849, 0.6249, 0.8778], ["O", 0.1222, 0.8075, 0.4078], ["O", 0.2275, 0.6402, 0.5375], ["Zn", 0.0262, 0.6894, 0.3216], ["Sc", 0.1353, 0.4821, 0.8631], ["O", 0.0153, 0.8436, 0.6404], ["O", 0.325, 0.2242, 0.6901], ["O", 0.2527, 0.4018, 0.3508], ["Sc", 0.5464, 0.2625, 0.1026], ["Sc", 0.7195, 0.8837, 0.7955], ["O", 0.8747, 0.872, 0.443], ["Sc", 0.8347, 0.09, 0.953], ["Zn", 0.2279, 0.3307, 0.602], ["O", 0.4541, 0.3507, 0.2124], ["O", 0.6182, 0.3682, 0.9938], ["O", 0.2705, 0.1458, 0.3694], ["O", 0.8891, 0.9857, 0.8296], ["Zn", 0.6755, 0.3849, 0.5577], ["Zn", 0.3215, 0.2742, 0.2688], ["O", 0.4365, 0.949, 0.0547], ["Zn", 0.1509, 0.2378, 0.0582], ["O", 0.4563, 0.2075, 0.9407], ["Zn", 0.0766, 0.2141, 0.8342], ["Sc", 0.477, 0.6357, 0.2327], ["O", 0.6708, 0.0481, 0.8718], ["Zn", 0.8742, 0.4815, 0.3724], ["Zn", 0.2511, 0.0688, 0.718], ["Zn", 0.7388, 0.0723, 0.2218], ["O", 0.3582, 0.4264, 0.5593], ["Zn", 0.5456, 0.8216, 0.5487], ["O", 0.9657, 0.312, 0.7741], ["Sc", 0.4922, 0.7851, 0.0259], ["Sc", 0.8632, 0.7734, 0.5936], ["O", 0.52, 0.0402, 0.3809], ["Sc", 0.9479, 0.0078, 0.6663], ["O", 0.3158, 0.455, 0.8138], ["Sc", 0.8973, 0.2031, 0.4746], ["O", 0.9208, 0.3116, 0.3484], ["O", 0.4897, 0.5546, 0.3886], ["O", 0.0206, 0.1337, 0.9856], ["O", 0.7655, 0.1138, 0.3888], ["Zn", 0.5849, 0.519, 0.0432], ["Zn", 0.9758, 0.0744, 0.1431], ["O", 0.7732, 0.9182, 0.6388], ["Zn", 0.0001, 0.4369, 0.1119], ["O", 0.0888, 0.2866, 0.5108], ["O", 0.134, 0.4625, 0.6684], ["O", 0.8853, 0.944, 0.0665], ["O", 0.5984, 0.3108, 0.7215], ["O", 0.5124, 0.7898, 0.1989], ["Zn", 0.2206, 0.0479, 0.2347], ["O", 0.035, 0.5319, 0.3812], ["O", 0.2398, 0.0087, 0.5616], ["O", 0.865, 0.4661, 0.1934], ["Sc", 0.0888, 0.3707, 0.3464], ["O", 0.6432, 0.8381, 0.9661], ["O", 0.0866, 0.8442, 0.9415], ["Sc", 0.5842, 0.4134, 0.3203], ["Zn", 0.873, 0.3695, 0.9034], ["Zn", 0.3033, 0.5427, 0.6648], ["O", 0.5584, 0.3052, 0.4717], ["O", 0.0706, 0.9831, 0.2312], ["Zn", 0.3999, 0.8013, 0.7382], ["Zn", 0.2496, 0.8677, 0.905], ["O", 0.2784, 0.1608, 0.1303], ["Zn", 0.7931, 0.6095, 0.1676], ["Zn", 0.4629, 0.3114, 0.6181], ["O", 0.6611, 0.2802, 0.2465], ["O", 0.5875, 0.0938, 0.1348]]}, "structure_after_r2scan": {"lattice_angstrom": [[11.593, -0.049, 0.006], [-0.049, 11.957, 0.075], [0.006, 0.075, 11.766]], "sites_fractional": [["Zn", 0.7632, 0.8073, 0.3365], ["Zn", 0.239, 0.7954, 0.2847], ["Zn", 0.016, 0.9341, 0.3844], ["O", 0.6743, 0.7546, 0.4745], ["O", 0.6484, 0.5418, 0.63], ["Zn", 0.754, 0.8436, 0.0869], ["Sc", 0.991, 0.805, 0.0836], ["O", 0.7183, 0.4781, 0.4118], ["Zn", 0.6276, 0.4363, 0.8271], ["Zn", 0.5753, 0.008, 0.9921], ["O", 0.9137, 0.6162, 0.5659], ["Zn", 0.8232, 0.3023, 0.211], ["O", 0.7803, 0.2369, 0.8862], ["O", 0.4389, 0.6181, 0.0673], ["Zn", 0.0759, 0.7726, 0.7752], ["O", 0.793, 0.7319, 0.7641], ["Sc", 0.3842, 0.5906, 0.8954], ["O", 0.8413, 0.1613, 0.1289], ["O", 0.0816, 0.0854, 0.7389], ["O", 0.6339, 0.5534, 0.1953], ["O", 0.9787, 0.4756, 0.962], ["O", 0.856, 0.7035, 0.0293], ["Zn", 0.5981, 0.6567, 0.7405], ["Sc", 0.3675, 0.0044, 0.4384], ["Zn", 0.1546, 0.1299, 0.4896], ["O", 0.1813, 0.3095, 0.9149], ["O", 0.8781, 0.722, 0.2524], ["Zn", 0.6052, 0.2065, 0.8527], ["O", 0.8383, 0.3562, 0.5862], ["Zn", 0.8157, 0.5244, 0.6559], ["O", 0.2341, 0.824, 0.7289], ["O", 0.5657, 0.8268, 0.7161], ["Zn", 0.9998, 0.3739, 0.6306], ["O", 0.0338, 0.6241, 0.8074], ["O", 0.5683, 0.5777, 0.8879], ["O", 0.3045, 0.6409, 0.2739], ["Zn", 0.3408, 0.2973, 0.8498], ["O", 0.22, 0.5702, 0.9771], ["O", 0.2559, 0.0245, 0.8793], ["O", 0.8345, 0.1308, 0.6194], ["O", 0.3909, 0.8497, 0.5196], ["O", 0.7912, 0.4901, 0.8161], ["Sc", 0.3183, 0.5348, 0.4231], ["Zn", 0.768, 0.9952, 0.4951], ["O", 0.4226, 0.6414, 0.7242], ["O", 0.6954, 0.9136, 0.2288], ["Zn", 0.8144, 0.2462, 0.7234], ["Zn", 0.3504, 0.0857, 0.9978], ["Zn", 0.0738, 0.5833, 0.5553], ["Zn", 0.2336, 0.6207, 0.1235], ["Sc", 0.2159, 0.8206, 0.5598], ["Sc", 0.5113, 0.9554, 0.2251], ["Zn", 0.0617, 0.9978, 0.8904], ["O", 0.3738, 0.7664, 0.908], ["O", 0.3338, 0.9302, 0.2871], ["Zn", 0.6099, 0.1787, 0.3846], ["O", 0.0988, 0.3308, 0.1812], ["Zn", 0.6274, 0.6009, 0.4752], ["O", 0.0018, 0.0646, 0.485], ["O", 0.1172, 0.731, 0.1762], ["Sc", 0.879, 0.6249, 0.8764], ["O", 0.1222, 0.8062, 0.408], ["O", 0.2297, 0.6412, 0.5389], ["Zn", 0.0274, 0.6875, 0.3228], ["Sc", 0.1325, 0.4822, 0.8616], ["O", 0.011, 0.845, 0.6402], ["O", 0.3231, 0.2263, 0.6912], ["O", 0.2544, 0.4019, 0.3511], ["Sc", 0.5442, 0.2626, 0.1015], ["Sc", 0.7181, 0.8891, 0.7958], ["O", 0.8724, 0.8734, 0.4412], ["Sc", 0.836, 0.0888, 0.953], ["Zn", 0.2265, 0.334, 0.6043], ["O", 0.4527, 0.3539, 0.2091], ["O", 0.6149, 0.3702, 0.9919], ["O", 0.274, 0.1461, 0.3706], ["O", 0.886, 0.9833, 0.8306], ["Zn", 0.6731, 0.3846, 0.5596], ["Zn", 0.3215, 0.2755, 0.2708], ["O", 0.4333, 0.9477, 0.0555], ["Zn", 0.152, 0.2383, 0.0596], ["O", 0.4556, 0.2078, 0.9405], ["Zn", 0.0777, 0.2135, 0.835], ["Sc", 0.4782, 0.636, 0.2329], ["O", 0.6674, 0.0507, 0.8698], ["Zn", 0.8736, 0.479, 0.3695], ["Zn", 0.252, 0.0701, 0.7173], ["Zn", 0.7384, 0.0718, 0.2231], ["O", 0.3588, 0.4279, 0.5592], ["Zn", 0.5481, 0.8202, 0.5496], ["O", 0.9679, 0.3144, 0.7775], ["Sc", 0.4911, 0.7872, 0.0265], ["Sc", 0.8565, 0.7739, 0.5907], ["O", 0.5247, 0.0394, 0.3808], ["Sc", 0.9472, 0.007, 0.6645], ["O", 0.3181, 0.4566, 0.8142], ["Sc", 0.898, 0.2014, 0.4761], ["O", 0.918, 0.3123, 0.3505], ["O", 0.4892, 0.5523, 0.3874], ["O", 0.0224, 0.1291, 0.9841], ["O", 0.7666, 0.1139, 0.3884], ["Zn", 0.585, 0.5181, 0.0435], ["Zn", 0.9772, 0.0703, 0.1432], ["O", 0.7725, 0.9206, 0.6369], ["Zn", 0.0048, 0.4364, 0.1113], ["O", 0.0888, 0.2844, 0.5115], ["O", 0.1331, 0.4635, 0.6675], ["O", 0.8872, 0.9427, 0.0675], ["O", 0.5965, 0.3123, 0.7214], ["O", 0.5131, 0.7896, 0.1993], ["Zn", 0.2246, 0.05, 0.2365], ["O", 0.0368, 0.5309, 0.3827], ["O", 0.2421, 0.0078, 0.5633], ["O", 0.8663, 0.4641, 0.1924], ["Sc", 0.0883, 0.3707, 0.3478], ["O", 0.6434, 0.8429, 0.966], ["O", 0.0839, 0.8428, 0.9383], ["Sc", 0.5841, 0.4132, 0.318], ["Zn", 0.8703, 0.3703, 0.9041], ["Zn", 0.3109, 0.5431, 0.6644], ["O", 0.5571, 0.3039, 0.4708], ["O", 0.0734, 0.9841, 0.2341], ["Zn", 0.4002, 0.7996, 0.7377], ["Zn", 0.2494, 0.8647, 0.903], ["O", 0.2816, 0.161, 0.1295], ["Zn", 0.7956, 0.607, 0.1655], ["Zn", 0.4607, 0.3092, 0.6154], ["O", 0.6602, 0.2808, 0.2451], ["O", 0.5862, 0.0941, 0.1349]]}, "run_times": ["r²SCAN and HSE06 on the channel's crystal in our DFT code (8 atoms): 8 s on 16 vCPUs (Intel Xeon).", "melt, quench and vibrations of the glass with PET-MAD, 6 runs (129 atoms): 2,349 to 2,525 s each on 4 vCPUs (AMD EPYC).", "r²SCAN relaxation of the glass in our DFT code, 6 runs (129 atoms): 140 to 908 s each on 16 vCPUs (AMD EPYC, Intel Xeon).", "levels of the glass in our DFT code, once with HSE06 and twice with dielectric-dependent PBE0, 6 runs (129 atoms): 448 to 1,075 s each on 16 vCPUs (AMD EPYC, Intel Xeon).", "melt and quench of the insulator on the channel with PET-MAD, 10 runs (296 atoms): 788 to 2,627 s each on 16 vCPUs (AMD EPYC, Intel Xeon).", "r²SCAN relaxation of the stack in our DFT code, 10 runs (392 atoms): 225 to 623 s each on 16 vCPUs (AMD EPYC, Intel Xeon)."]}